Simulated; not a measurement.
{"formula": "Co2NiAlC", "space_group": "P4/mmm", "property": "magnetic ordering temperature, exchange couplings and magnons", "method": {"name": "r²SCAN linear response, with a classical Monte Carlo", "program": "The DFT code and UppASD 6.0.2"}, "notes": ["The spins are turned slightly, with all the electrons free to relax, and the energy is mapped on E = −Σ J e·e over pairs of unit vectors, so a positive J favours parallel spins.", "The response is on a k-mesh of 2,197 points, with 62 empty bands and a smearing of 0.1 eV.", "The model leaves out anisotropy, which can hold a collinear order against a small gain.", "The Curie–Weiss temperature is much rougher than an ordering temperature, and can have the wrong sign where couplings compete.", "A coupling's neighbours are the number of such pairs that an atom of its first site has, on average.", "The remaining notes are on the crystal's structure and ground state.", "r²SCAN puts the magnetic metals Cr, Fe and Co too low in energy beside many of their compounds, so one that has been made can seem unstable, most of all where that element is among its competing phases.", "r²SCAN can give a metal moments that are too large, or that the real one lacks, and can choose the wrong order."], "caution": "Some of these results are doubtful; see the notes after them.", "structure": {"cell": {"a": 3.714, "c": 3.738}, "sites": [["Co", "2e", 0, 0.5, 0.5], ["Ni", "1a", 0, 0, 0], ["Al", "1c", 0.5, 0.5, 0], ["C", "1b", 0, 0, 0.5]], "relaxed_in": "r²SCAN", "starting_structure": "a calculated one from the Alexandria database"}, "values": {"neel_temperature_K": null, "mean_field_temperature_K": null, "curie_weiss_temperature_K": 368, "model_keeps_the_order": false, "magnon_bandwidth_meV": null, "mean_spins_with_what_they_induce_μB": {"Co": 0.82}, "chief_couplings": [{"pair": "Co–Co", "distance_Å": 2.63, "neighbours": 4, "spins": "opposed", "J_meV": 22.0}, {"pair": "Co–Co", "distance_Å": 3.71, "neighbours": 2, "spins": "parallel", "J_meV": -22.4}, {"pair": "Co–Co", "distance_Å": 3.71, "neighbours": 2, "spins": "parallel", "J_meV": 8.2}, {"pair": "Co–Co", "distance_Å": 3.74, "neighbours": 2, "spins": "parallel", "J_meV": 14.5}, {"pair": "Co–Co", "distance_Å": 4.57, "neighbours": 8, "spins": "opposed", "J_meV": -4.4}, {"pair": "Co–Co", "distance_Å": 5.25, "neighbours": 4, "spins": "parallel", "J_meV": 14.8}, {"pair": "Co–Co", "distance_Å": 5.27, "neighbours": 4, "spins": "parallel", "J_meV": 4.6}, {"pair": "Co–Co", "distance_Å": 5.27, "neighbours": 4, "spins": "parallel", "J_meV": -0.5}]}, "ground_state": {"method": "r²SCAN", "program": "dft", "energy_above_hull_meV_per_atom": 158, "magnetic_order": "antiferromagnetic"}, "notes_on_the_results": {"notes": ["With all its spins parallel, the crystal lies 20 meV per spin above this order in r²SCAN, which is far more than in the model. So its spins don't follow the model, and none of these values can be relied on.", "In this calculation it is a metal.", "All of one atom's couplings add up to: Co +22.9 meV. In such a sum each counts as positive where it favours this order. The model fades them out between 7 and 14 Å, and each sum is of the faded ones, though the chief couplings are given whole. In the model, parallel spins lie 36 meV per spin below this order, with the structure held.", "Cooled in UppASD, the model ends in another collinear order, 46 meV per spin below this order. That gain is 80.0% of the cooled state's energy. In that state the Co–Co pairs at 2.63 Å that are opposed in this order have a mean cosine of 0.00, and the Co–Co pairs at 3.71 Å that are parallel in this order have a mean cosine of −1.00.", "In a classical Monte Carlo (UppASD) the cooled state orders at 271 K, against 443 K in mean field. Since that state isn't the collinear order that was calculated, neither of its temperatures is given as a value. Couplings from small turns may not hold so far from the calculated order, so they suggest only that turning some spins would lower it. Moments this small change their size as they turn, which the model leaves out, so the temperatures may be wrong by a factor of two or more."]}, "run_times": {"this_property": ["r²SCAN single point (5 atoms, 250 k-points, spin-polarised, light settings): 6 s on 4 vCPUs (Intel Xeon).", "r²SCAN single point with exchange couplings (5 atoms, 13×13×13 k-mesh, spin-polarised): 10 min on 16 vCPUs (AMD EPYC).", "UppASD, classical Heisenberg Monte Carlo temperature scan with the model's ground state (2 spins and 478 couplings per cell, supercells of some thousands of spins): 55 s on 16 vCPUs (AMD EPYC).", "Together these used 3.0 vCPU-hours."]}}